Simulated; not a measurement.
{"series": "Ions by the loss of OH from ReOₙ(OH), in the gas", "what_changes": "the number of O ligands, n", "about": "These values are gathered from the members' own records, and the series may have further members that aren't given here. A pair of members is compared in the methods that have both. The methods disagree on it if two put it in opposite orders, each by more than any stated margin, and it's otherwise too close to tell if one is within that margin. Signs are counted likewise. A percentage is null where the mean size is within the margin. Agreement between methods doesn't show that they're right.", "quantities": [{"quantity": "the threshold at 0 K of dissociative attachment, with the electron on what is lost, in eV", "methods_and_checks": ["A threshold is the least energy that an electron has to bring for the parts at rest, with no barrier or resonance calculated, and a negative one means that the step gives out energy. Single points in PySCF, in a triple-zeta basis with diffuse functions (quadruple zeta for CCSD(T)), on ωB97X-D3(BJ) structures, with a shared spin–orbit shift and, unless the value is vertical, zero-point energy. A member may never have been made. Each ion has the lowest form that any start reached. Other isomers weren't searched for, and may lie lower. Thresholds of attachment aren't checked against measurements."], "members": [{"member": "e⁻ + Re(OH) → Re + OH⁻", "note": "The spin–orbit shift, which is only rough for a transition metal's ions, is 0.34 eV for this value.", "ωB97M-V": 1.83, "PBE0-D3(BJ)": 2.02, "r²SCAN-D4": 2.19, "B2GP-PLYP-D3(BJ)": 1.82, "CCSD(T)": 1.64}, {"member": "e⁻ + ReO(OH) → ReO + OH⁻", "note": "The methods disagree on the spin of ReO: the doublet is lower in r²SCAN-D4, by up to 0.04 eV. The relaxed ReO is taken as the quartet in every method. The methods disagree on the spin of ReO: the sextet is lower in PBE0-D3(BJ) and r²SCAN-D4, by up to 0.15 eV. The relaxed ReO is taken as the quartet in every method. Its own record has more doubts."}, {"member": "e⁻ + ReO2(OH) → ReO2 + OH⁻", "ωB97M-V": 3.54, "PBE0-D3(BJ)": 3.47, "r²SCAN-D4": 3.56, "B2GP-PLYP-D3(BJ)": 3.61, "CCSD(T)": 3.44}, {"member": "e⁻ + ReO3(OH) → ReO3 + OH⁻", "ωB97M-V": 2.8, "PBE0-D3(BJ)": 2.99, "r²SCAN-D4": 3.1, "B2GP-PLYP-D3(BJ)": 2.97, "CCSD(T)": 2.77}]}, {"quantity": "the threshold at 0 K of dissociative ionisation, in eV", "methods_and_checks": ["A threshold is the least energy that an electron has to bring for the parts at rest, with no barrier or resonance calculated, and a negative one means that the step gives out energy. Single points in PySCF, in a triple-zeta basis with diffuse functions (quadruple zeta for CCSD(T)), on ωB97X-D3(BJ) structures, with a shared spin–orbit shift and, unless the value is vertical, zero-point energy. A member may never have been made. Each ion has the lowest form that any start reached. Other isomers weren't searched for, and may lie lower. The check that follows covers only the members that are marked as within it. On 16 measured thresholds of dissociative ionisation (of halomethanes, three hydrides and three carbonyls), ωB97M-V is off by a mean of 0.25 eV (2.1%), which passes the limit of 3% that was set beforehand, as do its trends."], "members": [{"member": "e⁻ + Re(OH) → Re⁺ + OH + 2 e⁻", "note": "ωB97M-V is 0.37 eV from CCSD(T) for this value, so the main value is unsure. The spin–orbit shift, which is only rough for a transition metal's ions, is 0.37 eV for this value.", "ωB97M-V": 11.5, "PBE0-D3(BJ)": 11.1, "r²SCAN-D4": 11.15, "B2GP-PLYP-D3(BJ)": 11.39, "CCSD(T)": 11.13}, {"member": "e⁻ + ReO(OH) → ReO⁺ + OH + 2 e⁻", "note": "The methods disagree on the spin of ReO⁺: the triplet is lower in B2GP-PLYP-D3(BJ), by up to 0.37 eV. The relaxed ReO⁺ is taken as the quintet in every method. The methods disagree on the spin of ReO⁺: the singlet is lower in B2GP-PLYP-D3(BJ), by up to 0.14 eV. The relaxed ReO⁺ is taken as the quintet in every method.", "ωB97M-V": 13.66, "PBE0-D3(BJ)": 13.34, "r²SCAN-D4": 13.48, "B2GP-PLYP-D3(BJ)": 13.84, "CCSD(T)": 13.43}, {"member": "e⁻ + ReO2(OH) → ReO2⁺ + OH + 2 e⁻", "note": "The singlet of ReO2⁺ lies too close to its triplet to be sure of its spin.", "ωB97M-V": 14.59, "PBE0-D3(BJ)": 14.35, "r²SCAN-D4": 14.35, "B2GP-PLYP-D3(BJ)": 14.31, "CCSD(T)": 14.4}, {"member": "e⁻ + ReO3(OH) → ReO3⁺ + OH + 2 e⁻", "ωB97M-V": 15.25, "PBE0-D3(BJ)": 15.16, "r²SCAN-D4": 15.18, "B2GP-PLYP-D3(BJ)": 14.91, "CCSD(T)": 14.95}], "agreement": {"margin": 0.05, "all methods": {"on_each_member's_sign": {"agree": 4, "disagree": 0}, "on_each_pair's_order": {"agree": 6, "disagree": 0}}, "PBE0-D3(BJ) against ωB97M-V": {"on_each_member's_sign": {"agree": 4, "disagree": 0}, "on_each_pair's_order": {"agree": 6, "disagree": 0}, "mean_difference": -0.263, "mean_absolute_difference_as_percent_of_the_mean_size": 1.9, "mean_absolute_difference_in_changes_between_members_as_percent_of_their_mean_size": 8.3}, "r²SCAN-D4 against ωB97M-V": {"on_each_member's_sign": {"agree": 4, "disagree": 0}, "on_each_pair's_order": {"agree": 6, "disagree": 0}, "mean_difference": -0.21, "mean_absolute_difference_as_percent_of_the_mean_size": 1.5, "mean_absolute_difference_in_changes_between_members_as_percent_of_their_mean_size": 7.4}, "B2GP-PLYP-D3(BJ) against ωB97M-V": {"on_each_member's_sign": {"agree": 4, "disagree": 0}, "on_each_pair's_order": {"agree": 6, "disagree": 0}, "mean_difference": -0.137, "mean_absolute_difference_as_percent_of_the_mean_size": 1.7, "mean_absolute_difference_in_changes_between_members_as_percent_of_their_mean_size": 14.2}, "CCSD(T) against ωB97M-V": {"on_each_member's_sign": {"agree": 4, "disagree": 0}, "on_each_pair's_order": {"agree": 6, "disagree": 0}, "mean_difference": -0.272, "mean_absolute_difference_as_percent_of_the_mean_size": 2.0, "mean_absolute_difference_in_changes_between_members_as_percent_of_their_mean_size": 5.0}}}, {"quantity": "the threshold at 0 K of dissociative attachment, with the electron on what remains, in eV", "methods_and_checks": ["A threshold is the least energy that an electron has to bring for the parts at rest, with no barrier or resonance calculated, and a negative one means that the step gives out energy. Single points in PySCF, in a triple-zeta basis with diffuse functions (quadruple zeta for CCSD(T)), on ωB97X-D3(BJ) structures, with a shared spin–orbit shift and, unless the value is vertical, zero-point energy. A member may never have been made. Each ion has the lowest form that any start reached. Other isomers weren't searched for, and may lie lower. Thresholds of attachment aren't checked against measurements."], "members": [{"member": "e⁻ + ReO(OH) → ReO⁻ + OH", "ωB97M-V": 3.43, "PBE0-D3(BJ)": 3.44, "r²SCAN-D4": 3.64, "B2GP-PLYP-D3(BJ)": 3.6, "CCSD(T)": 3.4}, {"member": "e⁻ + ReO2(OH) → ReO2⁻ + OH", "ωB97M-V": 2.64, "PBE0-D3(BJ)": 2.69, "r²SCAN-D4": 2.89, "B2GP-PLYP-D3(BJ)": 2.91, "CCSD(T)": 2.75}, {"member": "e⁻ + ReO3(OH) → ReO3⁻ + OH", "ωB97M-V": 0.89, "PBE0-D3(BJ)": 1.18, "r²SCAN-D4": 1.48, "B2GP-PLYP-D3(BJ)": 1.32, "CCSD(T)": 1.05}], "agreement": {"margin": 0.05, "all methods": {"on_each_member's_sign": {"agree": 3, "disagree": 0}, "on_each_pair's_order": {"agree": 3, "disagree": 0}}, "PBE0-D3(BJ) against ωB97M-V": {"on_each_member's_sign": {"agree": 3, "disagree": 0}, "on_each_pair's_order": {"agree": 3, "disagree": 0}, "mean_difference": 0.117, "mean_absolute_difference_as_percent_of_the_mean_size": 5.0, "mean_absolute_difference_in_changes_between_members_as_percent_of_their_mean_size": 11.0}, "r²SCAN-D4 against ωB97M-V": {"on_each_member's_sign": {"agree": 3, "disagree": 0}, "on_each_pair's_order": {"agree": 3, "disagree": 0}, "mean_difference": 0.35, "mean_absolute_difference_as_percent_of_the_mean_size": 15.1, "mean_absolute_difference_in_changes_between_members_as_percent_of_their_mean_size": 15.0}, "B2GP-PLYP-D3(BJ) against ωB97M-V": {"on_each_member's_sign": {"agree": 3, "disagree": 0}, "on_each_pair's_order": {"agree": 3, "disagree": 0}, "mean_difference": 0.29, "mean_absolute_difference_as_percent_of_the_mean_size": 12.5, "mean_absolute_difference_in_changes_between_members_as_percent_of_their_mean_size": 10.2}, "CCSD(T) against ωB97M-V": {"on_each_member's_sign": {"agree": 3, "disagree": 0}, "on_each_pair's_order": {"agree": 3, "disagree": 0}, "mean_difference": 0.08, "mean_absolute_difference_as_percent_of_the_mean_size": 4.3, "mean_absolute_difference_in_changes_between_members_as_percent_of_their_mean_size": 7.5}}}]}